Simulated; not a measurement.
{"formula": "Cr3Ir", "space_group": "Pm-3n", "property": "sound speeds, the Debye temperature, and rough estimates of the thermal conductivity", "method": {"name": "Christoffel's equation for sound, starting from the crystal as relaxed in OFR2", "program": "VASP 6.6.1", "in_general": "The elastic constants, from strained cells in the ground state's own method, give the speeds and the Debye temperature. Cahill's model gives the conductivity of a glass, and Slack's formula a rough one for the crystal, with no scattering calculated and the anharmonicity guessed from Poisson's ratio. In our test on 51 measured crystals, with r²SCAN's elastic constants, Slack's was typically off by a factor of 2.6, either way. The ground state's own program gives the stresses. Our own scripts fit the elastic constants to them, and apply the published formulas."}, "structure": {"cell": {"a": 4.646}, "sites": [["Cr", "6c", 0.25, 0, 0.5], ["Ir", "2a", 0, 0, 0]], "relaxed_in": "OFR2", "starting_structure": "a measured one from the Crystallography Open Database"}, "values": {"longitudinal_sound_speed_of_a_polycrystal_in_km/s": null, "shear_sound_speed_of_a_polycrystal_in_km/s": null, "Debye_mean_of_the_sound_speeds_in_km/s": null, "highest_sound_speed_in_any_direction_in_km/s": null, "lowest_sound_speed_in_any_direction_in_km/s": null, "acoustic_impedance_of_a_polycrystal_in_MRayl": null, "Debye_temperature_from_the_elastic_constants_in_K": null, "least_lattice_thermal_conductivity_at_300_K_by_Cahill's_model_in_W/(m_K)": null, "lattice_thermal_conductivity_at_300_K_by_Slack's_formula_in_W/(m_K)": null}, "notes_on_the_results": {"notes": ["Sound, from the elastic constants by VASP's OFR2: not settled, since a strained cell's calculation failed."]}, "run_times": {"this_calculation": ["The learned potential PET-OMat, finite-difference Hessian to precondition DFT's relaxation (8 atoms): 12 s on 4 vCPUs (Intel Xeon).", "VASP, OFR2 relaxation in a fixed cell for the elastic constants, unfinished (8 atoms, 15×15×15 k-mesh, spin-polarised): 5.0 h on 32 vCPUs (Intel Xeon).", "Together these used 160 vCPU-hours."]}}